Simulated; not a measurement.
{"material": "amorphous SiO₂/largely crystalline HfO₂ with an oxide layer of Mg, at 3.6×10¹⁴ cations/cm²", "family": "thinner and thicker dipole layers between amorphous silica and largely crystalline hafnia", "design": {"dopant": "Mg", "codopant": null, "share": 50, "cations": 4}, "added_cations_1e14_per_cm2": {"Mg": 3.63}, "method": "Learned potentials made this structure. NEP89 quenched the two films, and PET-MAD relaxed them, and then, with every mass set to 25 u, melted the middle of the stack at 5000 K, held it at 3200 K for 4.5 ps, cooled it to 1400 K in 9 ps and then to 100 K, and relaxed it. r²SCAN at 500 eV (PAW, Γ point, dipole correction) then relaxed it for up to 12 steps, towards 0.12 eV/Å. Atoms tagged 0 stayed where the potentials put them, and those tagged 2 moved as one body. The undoped stacks' and crystalline oxides' values were calculated beforehand in the DFT code, with the same PAW files. A threshold shift is the vacuum step of a blank, which is the same stack with a layer of HfO₂, less this stack's. The blank's layer has as many cations as this one. What HSE06 adds to the blank is taken from a blank with eight. No cell was tested for whether bonds still join the silica to the hafnia.", "check_against_measurements": "At this dose the method failed its check. With La, Al and Y, mean shifts from the blank were 0.165 V off, where predicting no shift gives 0.166, though the three came out in the measured order. From the stack with no layer, which wasn't the check's zero, they were 0.05 V off. The measured values were interpolated or scaled from other doses, and the other elements and quantities are unchecked at this one. Measured with Mg alone, in other stacks: −0.2 V (Ritzenthaler et al., ICICDT 2015) and −0.5 V (Sato et al., VLSI Symposium 2008), both at unknown doses.", "limits": "There is no silicon channel, gate metal or fixed charge, and the layer was put at the interface by hand. The potentials have no explicit long-range electrostatics. PET-MAD's energies favour large dipoles more than r²SCAN's do, so it probably exaggerates differences between layers. The slab's free faces can set its gap. The melt's height is fixed by an assumed volume for each oxide, which the added thickness mostly repeats.", "note": "This is one small glass. Its step scatters from glass to glass by 0.6 to 1.2 V, depending on the layer, so only the mean of many is a prediction. A state's shares are as the DFT code divides it among the atoms, and another division would give other shares.", "zero_of_the_shifts": "The blank only adds HfO₂ to HfO₂, which should shift nothing, yet its vacuum step lies 0.21 ± 0.05 V from that of the stack with no layer, for an unknown cause. So the zero of these shifts is unsure by about that much, and those from the blank were mostly more negative than the measured ones.", "threshold_shift_of_all_cells_V": {"mean": -0.235, "standard_error": 0.078, "cells": 127, "mean_from_the_stack_with_no_layer": -0.021}, "r2SCAN": {"vacuum_step_hafnia_less_silica_eV": -1.905, "slab_gap_eV": 3.639, "highest_filled_state_shares": {"O": 0.93, "Si": 0.04, "Hf": 0.02, "Mg": 0.01}, "lowest_empty_state_shares": {"O": 0.39, "Si": 0.0, "Hf": 0.61, "Mg": 0.0}, "threshold_shift_V": 0.634, "largest_force_left_eV_per_angstrom": 0.22, "dopants": {"Mg": {"effective_coordination_number": 3.9, "oxygen_bond_angstrom": 2.01, "share_of_its_oxygens_on_Si": 0.77, "share_of_its_oxygens_on_Hf": 0.54}}, "Si_O_Si_bridges": 43, "oxygens_on_one_Si": 10, "O_O_bonds": 0}, "structure_from_the_learned_potentials": {"cell_angstrom": [10.5, 10.5, 27.0], "elements": "O Si O O O Si Si Si Si O O Si O O O O Si O O O O O O Si O Si O O O O O Si O O O O Si O O Si O O Si O Si Si O O O Si Si Si Si O Si Si O Si O O O Si Si O O O O O O O O O O Hf O O O Hf Hf Hf O O O Hf O O O O Hf Hf Hf Hf O Hf Hf O O O O O Hf Hf O O O Hf Hf Hf O O O O O O O Hf O O O O O O O Hf O O Hf Hf Hf O O Hf O O O O Hf O O O O O O Hf Mg Mg O O Mg Mg O O", "tags": "10011101111111000001100011010111011110101011100001010001110100000111000122221112212121111111212211222121222122221112111221121212211122112211221211111111", "positions_angstrom": [[5.456, 0.705, 11.01], [4.524, 10.298, 5.75], [1.972, 4.996, 6.296], [3.353, 0.197, 9.709], [2.4, 4.734, 10.84], [3.937, 2.614, 13.613], [3.104, 3.962, 6.866], [10.106, 7.36, 13.848], [5.589, 9.573, 11.083], [0.956, 8.494, 10.216], [9.179, 6.242, 13.056], [0.577, 9.211, 11.648], [3.529, 1.599, 12.333], [6.917, 3.831, 10.759], [4.598, 0.019, 7.388], [3.506, 0.895, 5.087], [0.924, 6.164, 6.761], [7.426, 4.479, 6.143], [9.435, 8.549, 8.46], [0.958, 5.434, 12.676], [7.108, 9.433, 11.54], [1.912, 10.171, 6.692], [0.801, 6.593, 8.33], [9.848, 1.529, 6.094], [0.6, 8.098, 12.838], [10.02, 5.421, 11.866], [3.828, 8.836, 5.526], [8.416, 1.34, 12.073], [4.62, 3.964, 6.199], [3.147, 4.008, 13.295], [4.744, 5.276, 10.592], [10.461, 7.509, 9.389], [3.237, 8.404, 8.044], [5.463, 2.868, 14.094], [6.485, 5.573, 12.725], [3.366, 6.577, 12.753], [3.98, 1.314, 10.747], [7.57, 10.186, 7.343], [9.518, 3.912, 11.784], [2.565, 8.672, 6.57], [9.5, 9.46, 11.584], [9.697, 3.078, 6.501], [6.223, 5.356, 11.209], [4.522, 8.887, 12.083], [3.956, 7.992, 13.346], [2.15, 1.126, 5.97], [9.974, 0.565, 7.407], [9.91, 5.659, 6.377], [6.497, 2.114, 6.73], [3.638, 4.323, 9.89], [7.138, 0.727, 6.16], [8.347, 10.491, 11.223], [8.919, 4.444, 6.849], [8.658, 4.427, 8.467], [4.135, 9.626, 8.673], [7.327, 4.6, 9.327], [5.321, 9.0, 9.575], [2.527, 5.233, 12.401], [6.092, 4.233, 8.345], [1.363, 0.024, 12.0], [2.488, 2.455, 6.866], [8.942, 10.105, 8.225], [6.124, 3.7, 6.802], [1.508, 7.546, 6.087], [8.492, 1.073, 5.315], [7.113, 6.076, 10.009], [8.523, 0.304, 9.625], [9.944, 6.384, 10.506], [3.309, 4.565, 8.331], [6.03, 0.002, 5.214], [0.724, 1.404, 5.237], [3.986, 2.749, 10.037], [3.565, 2.742, 20.095], [5.315, 3.858, 20.377], [0.068, 5.268, 19.895], [5.308, 5.229, 21.846], [3.592, 6.676, 16.085], [6.852, 0.201, 17.778], [7.087, 5.502, 17.711], [7.068, 1.275, 21.486], [7.066, 0.019, 19.904], [8.654, 2.96, 14.219], [1.814, 10.479, 21.858], [5.406, 2.939, 16.268], [7.062, 7.992, 20.087], [5.321, 9.338, 18.29], [1.838, 9.329, 18.295], [8.804, 8.176, 14.451], [1.953, 7.953, 16.097], [3.538, 0.018, 17.84], [0.124, 5.308, 17.782], [1.61, 2.633, 15.934], [3.553, 5.269, 19.895], [8.782, 3.065, 16.108], [8.819, 3.857, 20.379], [8.812, 5.232, 21.846], [10.101, 1.66, 16.78], [5.356, 4.063, 18.148], [8.82, 10.48, 21.856], [5.316, 10.48, 21.859], [5.313, 9.11, 20.386], [3.503, 5.331, 17.683], [3.562, 0.018, 19.902], [1.667, 6.61, 17.639], [0.068, 2.742, 20.097], [3.559, 6.52, 21.48], [1.816, 3.86, 20.383], [0.22, 0.07, 17.763], [0.067, 0.02, 19.898], [0.061, 7.994, 20.09], [5.319, 2.422, 21.906], [1.808, 7.673, 21.91], [9.016, 6.691, 17.686], [5.313, 6.568, 17.922], [5.027, 1.314, 17.469], [3.566, 1.273, 21.486], [3.633, 9.237, 16.374], [7.091, 6.869, 16.068], [6.942, 9.371, 16.314], [1.818, 2.422, 21.913], [5.313, 7.67, 21.908], [0.494, 6.909, 15.128], [3.335, 1.737, 14.866], [7.06, 6.523, 21.475], [8.788, 4.135, 18.175], [7.058, 5.268, 19.891], [5.267, 7.927, 16.405], [8.813, 9.11, 20.382], [0.067, 1.271, 21.486], [2.0, 1.214, 17.324], [5.294, 7.788, 14.295], [8.691, 8.277, 16.463], [7.069, 2.743, 20.092], [8.809, 7.672, 21.907], [8.774, 9.698, 18.142], [1.795, 4.117, 18.289], [1.811, 9.11, 20.383], [3.561, 7.993, 20.096], [0.907, 1.837, 14.29], [3.499, 3.824, 16.308], [1.812, 5.23, 21.857], [8.816, 2.423, 21.913], [0.136, 9.168, 16.345], [0.061, 6.524, 21.48], [7.162, 6.91, 13.95], [2.255, 0.357, 13.644], [2.775, 8.804, 14.123], [6.988, 4.25, 16.145], [10.032, 2.237, 12.951], [7.624, 3.145, 12.549], [7.29, 1.774, 16.661], [0.153, 4.144, 16.128]]}, "structure_after_r2SCAN": {"cell_angstrom": [10.5, 10.5, 27.0], "elements": "O Si O O O Si Si Si Si O O Si O O O O Si O O O O O O Si O Si O O O O O Si O O O O Si O O Si O O Si O Si Si O O O Si Si Si Si O Si Si O Si O O O Si Si O O O O O O O O O O Hf O O O Hf Hf Hf O O O Hf O O O O Hf Hf Hf Hf O Hf Hf O O O O O Hf Hf O O O Hf Hf Hf O O O O O O O Hf O O O O O O O Hf O O Hf Hf Hf O O Hf O O O O Hf O O O O O O Hf Mg Mg O O Mg Mg O O", "tags": "10011101111111000001100011010111011110101011100001010001110100000111000122221112212121111111212211222121222122221112111221121212211122112211221211111111", "positions_angstrom": [[5.499, 0.844, 10.898], [4.524, 10.298, 5.75], [1.972, 4.996, 6.296], [3.359, 0.244, 9.675], [2.372, 4.982, 10.737], [4.046, 2.782, 13.363], [3.104, 3.962, 6.866], [10.051, 7.503, 13.706], [5.553, 9.701, 11.013], [1.0, 8.607, 10.146], [9.238, 6.273, 13.004], [0.502, 9.29, 11.557], [3.512, 1.619, 12.268], [6.98, 4.092, 10.832], [4.598, 0.019, 7.388], [3.506, 0.895, 5.087], [0.924, 6.164, 6.761], [7.426, 4.479, 6.143], [9.435, 8.549, 8.46], [1.03, 5.559, 12.727], [7.005, 9.472, 11.642], [1.912, 10.171, 6.692], [0.801, 6.593, 8.33], [9.848, 1.529, 6.094], [0.637, 8.176, 12.745], [10.129, 5.477, 11.818], [3.828, 8.836, 5.526], [8.422, 1.284, 12.027], [4.62, 3.964, 6.199], [3.288, 4.178, 13.041], [4.754, 5.387, 10.525], [10.498, 7.563, 9.369], [3.237, 8.404, 8.044], [5.63, 3.023, 13.582], [6.358, 6.252, 12.498], [3.345, 6.809, 12.67], [3.984, 1.389, 10.668], [7.57, 10.186, 7.343], [9.801, 3.969, 11.527], [2.565, 8.672, 6.57], [9.401, 9.298, 11.427], [9.697, 3.078, 6.501], [6.24, 5.647, 11.092], [4.298, 9.147, 11.852], [3.83, 8.284, 13.162], [2.15, 1.126, 5.97], [9.974, 0.565, 7.407], [9.91, 5.659, 6.377], [6.497, 2.114, 6.73], [3.626, 4.446, 9.88], [7.138, 0.727, 6.16], [8.314, 10.433, 11.198], [8.919, 4.444, 6.849], [8.658, 4.427, 8.467], [4.135, 9.626, 8.673], [7.327, 4.686, 9.292], [5.386, 9.07, 9.524], [2.566, 5.44, 12.296], [6.092, 4.233, 8.345], [1.034, 0.236, 11.935], [2.488, 2.455, 6.866], [8.942, 10.105, 8.225], [6.124, 3.7, 6.802], [1.508, 7.546, 6.087], [8.492, 1.073, 5.315], [7.088, 6.222, 9.794], [8.448, 0.283, 9.614], [9.995, 6.504, 10.518], [3.309, 4.565, 8.331], [6.03, 0.002, 5.214], [0.724, 1.404, 5.237], [3.946, 2.868, 10.092], [3.562, 3.242, 19.625], [5.313, 4.359, 19.906], [0.066, 5.769, 19.424], [5.306, 5.73, 21.375], [3.55, 7.262, 15.772], [6.888, 0.685, 17.324], [7.084, 5.993, 17.266], [7.065, 1.776, 21.015], [7.063, 0.519, 19.434], [8.688, 3.141, 13.854], [1.812, 10.979, 21.387], [5.406, 3.395, 15.918], [7.06, 8.493, 19.616], [5.327, 9.844, 17.828], [1.848, 9.804, 17.782], [8.791, 8.511, 14.045], [1.922, 8.544, 15.917], [3.551, 0.618, 17.38], [0.101, 5.883, 17.256], [1.682, 3.223, 15.641], [3.551, 5.77, 19.424], [8.767, 3.566, 15.682], [8.816, 4.357, 19.909], [8.809, 5.732, 21.376], [10.034, 2.207, 16.473], [5.362, 4.545, 17.708], [8.818, 10.98, 21.386], [5.313, 10.98, 21.389], [5.31, 9.61, 19.916], [3.496, 5.869, 17.273], [3.56, 0.518, 19.432], [1.703, 7.127, 17.39], [0.065, 3.242, 19.626], [3.556, 7.021, 21.01], [1.813, 4.36, 19.912], [0.197, 0.615, 17.318], [0.064, 0.52, 19.428], [0.059, 8.494, 19.619], [5.316, 2.922, 21.435], [1.805, 8.173, 21.439], [8.956, 7.223, 17.377], [5.306, 7.055, 17.554], [5.091, 1.856, 17.22], [3.564, 1.773, 21.015], [3.64, 9.821, 15.952], [7.072, 7.394, 15.713], [6.984, 9.875, 15.858], [1.816, 2.922, 21.443], [5.311, 8.17, 21.437], [0.215, 7.299, 15.211], [3.604, 2.173, 14.816], [7.058, 7.023, 21.005], [8.794, 4.666, 17.712], [7.056, 5.768, 19.42], [5.271, 8.468, 16.095], [8.811, 9.61, 19.912], [0.065, 1.771, 21.016], [1.963, 1.781, 17.03], [5.212, 8.312, 14.036], [8.732, 8.737, 16.058], [7.067, 3.244, 19.622], [8.806, 8.172, 21.436], [8.79, 10.177, 17.705], [1.756, 4.597, 17.783], [1.809, 9.61, 19.913], [3.558, 8.493, 19.625], [1.091, 2.216, 14.065], [3.519, 4.405, 15.878], [1.81, 5.73, 21.386], [8.814, 2.923, 21.442], [0.133, 9.783, 15.838], [0.059, 7.024, 21.009], [7.054, 7.616, 13.566], [2.145, 0.595, 13.449], [2.632, 9.115, 13.893], [6.963, 4.739, 15.683], [10.102, 2.362, 12.665], [7.352, 2.906, 12.472], [7.262, 2.276, 16.237], [0.143, 4.622, 15.663]]}, "run_times": ["melt and quench of 2 cells with the learned potential PET-MAD, 64 runs (152 atoms): 2,771 to 5,399 s each on 4 vCPUs (AMD EPYC, Intel Xeon).", "r²SCAN relaxation, 128 runs (152 atoms): 72 to 537 s each on 16 vCPUs (AMD EPYC, Intel Xeon).", "HSE06 single point, 4 runs (152 atoms): 340 to 747 s each on 16 vCPUs (AMD EPYC, Intel Xeon)."]}